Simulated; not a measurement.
{"formula": "Au5GeBi2", "space_group": "Cm", "property": "Bader charges", "method": {"name": "r²SCAN, with Bader's analysis of the density", "program": "our DFT code", "known_error": "In our tests on over 100 crystals, our DFT code's and VASP's mean charges of an element differed by 0.01 e in the median, and by about 0.3 e at most, in perchlorates, where our DFT code's match a calculation with all the electrons."}, "notes": ["Sites are numbered by element in the order of the structure's list, and are given only where an element's atoms differ by 0.05 e or more.", "A Bader charge is not an oxidation state: in a salt it's usually smaller, and in an alloy it also counts how the atoms share the space.", "Our own script averages the atoms' charges, and gives any maximum of the density on a bond between two like atoms of a non-metal or metalloid to those atoms.", "Electrons between the atoms, as in an electride, count as an atom's unless the density has a maximum there.", "The values leave out spin–orbit coupling."], "values": {"mean_charges_e": {"Au": -0.36, "Ge": 0.55, "Bi": 0.62}, "charges_of_unlike_sites_e": {"Au1": -0.21, "Au2": -0.46, "Au3": -0.45, "Au4": -0.33}, "mean_basin_volumes_Å3": {"Au": 21.4, "Ge": 15.8, "Bi": 24.0}}, "structure": {"cell": {"a": 6.808, "b": 8.974, "c": 5.944, "beta": 109.95}, "sites": [["Au", "2a", 0, 0, 0], ["Au", "2a", 0.2116, 0, 0.5971], ["Au", "2a", 0.4469, 0, 0.2681], ["Au", "4b", 0.2477, 0.239, 0.9449], ["Ge", "2a", 0.586, 0, 0.9132], ["Bi", "4b", 0.3228, 0.3029, 0.4603]], "relaxed_in": "r²SCAN", "starting_structure": "a calculated one from the Alexandria database"}, "ground_state": {"method": "r²SCAN", "program": "our DFT code", "energy_above_hull_meV_per_atom": 64, "magnetic_order": "none"}, "run_times": {"this_property": ["Our DFT code, r²SCAN single point with Bader charges (8 atoms, 567 k-points): 22 s on 16 vCPUs (AMD EPYC)."]}}